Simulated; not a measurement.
{"property": "formation energy and charge levels of a defect in a 2D semiconductor or insulator", "host": "monolayer GaTe (GaSe type)", "formula": "GaTe", "defect": "an interstitial of H inside the layer", "symbol": "H_i", "series": ["Interstitials in monolayer GaTe, with what is put in changing", "Monolayers with H as an interstitial, with the host changing"], "method": "Plane-wave PAW DFT in our DFT code, on a free-standing monolayer that repeats only in its plane, with no symmetry and no vibrations. r²SCAN+rVV10 made 75 rough relaxations in a cell of 36 sites at one k-point, from different sites, remade bonds, random moves and net spins, and from the lowest neutral shapes among 120 relaxations in a learned potential. The search had no starts from the learned potential PET-MAD. In 3,051 other cases its starts gave a neutral form over 0.1 eV (4% of a typical gap) below the other first starts' in 1.0%, and such a form of another defect in 2.4%. That test covered only neutral states. r²SCAN+rVV10 relaxed the lowest few at each charge in the main cell of 144 sites at Γ, and HSE06, which has no dispersion here, relaxed the lowest few of those, and each charge's shape at the next. r²SCAN+rVV10 also tried HSE06's lowest. rev-vdW-DF2 relaxed only r²SCAN+rVV10's lowest, or failing that HSE06's. Each of these three functionals has its own lattice, which is held. Forces were brought under 0.025 eV/Å. The charges from −2 to +2 were tried. The screened hybrid is a single point on HSE06's structure. It is r²SCAN with a share of exact exchange that follows the sheet's calculated screening, from 11% at short range to 100% at long range. Spin–orbit coupling is only in the values that name it, which are single points with any moment along the normal. Each listed charge's lowest state in the main cell was tested by our DFT code's search for lower electronic states. A charged cell is corrected to a lone defect by our own form of the dielectric-slab correction (after Komsa and others, Phys. Rev. X 4, 031044), with r²SCAN+rVV10's static polarisabilities and the far atoms' potentials.", "lab_check_and_known_error": "This kind missed its lab check for levels, sites and ionisation energies, and passed it for the type of doping. The levels were measured by tunnelling in Mo and W dichalcogenides on substrates, while these sheets are free, and are themselves uncertain by 0.1 to 0.35 eV. With spin–orbit shifts added, HSE06's one-electron levels missed 21 measured depths by 0.30 eV on average (14% of the gap, against a mark of 10%), mostly by being shallower, and ordered 87% of clearly different pairs rightly. Its charge transition levels missed 12 by 0.29 eV (15%), the screened hybrid's by 0.27 (14%), and both ordered only 55% rightly. HSE06 had the measured type of doping in 24 of 26 cases, and the site, shape or spin in 10 of 14, some of them measured on thicker crystals, and two hosts' ionisation energies missed by 3% on average. Before doubtful measurements were set aside those were 25 of 29, 10 of 15 and, for three hosts, 6%. No formation energy was checked against a measurement. In r²SCAN+rVV10, and mostly in Mo and W dichalcogenides, a cell about twice as large moved formation energies and levels by 0.02 eV on average (under 1% of the mean energy or gap), though a shallow carrier's can move by 0.2. In that functional VASP repeated 49 formation energies to 0.02 eV on average (0.7% of their mean size), and 99 levels to under 0.01 eV (0.3% of the gap). In 59 cases from across this kind, a search with three times the starts found an HSE06 state that was over 0.1 eV lower (4% of a typical gap) at 10 of 195 charges, by up to 0.85 eV, though at none in a Mo or W dichalcogenide.", "definitions": "A defect counts as named while its guests stay near their sites and no other atom leaves its own by most of a bond. Other defects of the same atoms, such as swaps, weren't searched in full. Charge transition levels are thermodynamic, between the lowest shapes and spins found at each charge, and include the weakly screened energy of charging a sheet in vacuum. Of the band gaps, only the screened hybrid's and G₀W₀'s have that energy too, so a level just beyond another method's edge (a negative depth) can be inside a free sheet's gap. The screened hybrid's depths can be a few tenths of an eV too large, as its gap is mostly wider than G₀W₀'s and lacks spin–orbit coupling. A substrate or a dielectric would narrow the gap, and make donors and acceptors shallower. A carrier spreads over the cell if its mean weight on the outer half of the atoms is over 60% of that on all. A charge that is only such a carrier isn't counted, and a method that doesn't hold a charge has no value for its levels. A defect that is positive at mid-gap acts as a donor, and one that is negative as an acceptor, while a neutral one may still be a deep trap. There two charges are given where a level lies within 0.1 eV, and a neutral defect's spread carrier counts as given up. The screening length is 2π times the in-plane polarisability. One-electron levels are Kohn–Sham eigenvalues above that method's valence band, aligned by the far atoms with no charge correction. They're among the ten bands on either side of the last filled one, less those that spread over the cell. Without spin or spin–orbit coupling each holds two electrons. HSE06's solid reservoirs have r²SCAN+rVV10's cells, which are scaled to its own minimum unless they hold layers, chains or molecules. In a limit that is rich in one of the host's elements, the monolayer sets the other's, and no further compound is considered. A method in which the monolayer is unstable against its elements has no such limits. Heights count from the bent sheet, and nearest atoms are in Å from the defect's middle, with z along the normal. Moments are Hirshfeld's. A small v is a vacancy.", "notes": ["At the charge +2, r²SCAN+rVV10 didn't hold a further hole at the defect.", "At the charge -2, r²SCAN+rVV10 didn't hold a further electron at the defect."], "host_values": {"lattice_constants_Å": {"HSE06": [4.091], "r²SCAN+rVV10": [4.064], "rev-vdW-DF2": [4.107]}, "bonds_in_HSE06_Å": {"Ga–Ga": [2.45], "Ga–Te": [2.67]}, "band_gap_eV": {"HSE06": 2.17, "screened hybrid": 2.83, "r²SCAN+rVV10": 1.85, "rev-vdW-DF2": 1.45, "r²SCAN+rVV10 with spin–orbit coupling": 1.71, "G₀W₀ from r²SCAN, on HSE06's structure": 2.87}, "valence_band_from_the_vacuum_eV": {"HSE06": -5.73, "screened hybrid": -6.09, "r²SCAN+rVV10": -5.54, "rev-vdW-DF2": -5.5, "r²SCAN+rVV10 with spin–orbit coupling": -5.41}, "static_screening_length_in_r²SCAN+rVV10_Å": 44.5, "carriers_trapped_by_the_perfect_sheet": {"about": "In the same cells and methods, the sheet with no defect was searched for a pair of holes or of electrons that traps itself, from joined atoms and broken bonds, and in HSE06 for a single carrier, from a few distortions. A positive depth means that they are lower trapped than in the band, and a negative one that the state is metastable. No barrier to trapping was calculated, and none of this was checked against a measurement.", "states": [{"carriers": "a hole", "structure_in_HSE06": "No bond is made or broken. The largest moment is 0.07 μB, on Te.", "transition": "(+1/0)", "above_the_valence_band_eV": {"HSE06": -0.29, "screened hybrid": 0.07}}]}, "formation_energy_eV_per_formula_unit": {"HSE06": -0.93, "r²SCAN+rVV10": -0.72, "rev-vdW-DF2": -0.58}}, "formation_energy_when_neutral_eV": {"from H₂ gas": {"HSE06": 1.39, "r²SCAN+rVV10": 1.37, "rev-vdW-DF2": 1.18}}, "energy_released_as_the_free_neutral_atom_joins_the_sheet_eV": {"HSE06": 0.88, "r²SCAN+rVV10": 0.96, "rev-vdW-DF2": 1.25}, "charge_with_the_Fermi_level_at_mid_gap": {"HSE06": "+1", "screened hybrid": "+1 or -1", "r²SCAN+rVV10": "+1 or -1", "rev-vdW-DF2": "+1"}, "charges_stable_within_the_gap": {"HSE06": [1, -1], "screened hybrid": [1, -1]}, "charge_transition_levels": [{"transition": "(+1/0)", "from_the_vacuum_eV": {"HSE06": -4.36, "screened hybrid": -4.39, "r²SCAN+rVV10": -4.42, "rev-vdW-DF2": -4.67, "r²SCAN+rVV10 with spin–orbit coupling": -4.42}, "above_the_valence_band_eV": {"HSE06": 1.37, "screened hybrid": 1.7, "r²SCAN+rVV10": 1.12, "rev-vdW-DF2": 0.83, "r²SCAN+rVV10 with spin–orbit coupling": 0.99}, "below_the_conduction_band_eV": {"HSE06": 0.8, "screened hybrid": 1.14, "r²SCAN+rVV10": 0.73, "rev-vdW-DF2": 0.62, "r²SCAN+rVV10 with spin–orbit coupling": 0.72}, "notes_on_the_results": {"caution": ["In HSE06 the charge 0 is never the lowest (negative U)."]}}, {"transition": "(0/-1)", "from_the_vacuum_eV": {"HSE06": -4.66, "screened hybrid": -4.75, "r²SCAN+rVV10": -4.69, "rev-vdW-DF2": -4.62, "r²SCAN+rVV10 with spin–orbit coupling": -4.68}, "above_the_valence_band_eV": {"HSE06": 1.07, "screened hybrid": 1.33, "r²SCAN+rVV10": 0.85, "rev-vdW-DF2": 0.88, "r²SCAN+rVV10 with spin–orbit coupling": 0.73}, "below_the_conduction_band_eV": {"HSE06": 1.1, "screened hybrid": 1.5, "r²SCAN+rVV10": 1.0, "rev-vdW-DF2": 0.57, "r²SCAN+rVV10 with spin–orbit coupling": 0.99}, "notes_on_the_results": {"caution": ["In HSE06 the charge 0 is never the lowest (negative U)."]}}, {"transition": "(+1/-1)", "from_the_vacuum_eV": {"HSE06": -4.51, "screened hybrid": -4.57, "r²SCAN+rVV10": -4.55, "rev-vdW-DF2": -4.64, "r²SCAN+rVV10 with spin–orbit coupling": -4.55}, "above_the_valence_band_eV": {"HSE06": 1.22, "screened hybrid": 1.52, "r²SCAN+rVV10": 0.99, "rev-vdW-DF2": 0.86, "r²SCAN+rVV10 with spin–orbit coupling": 0.86}, "below_the_conduction_band_eV": {"HSE06": 0.95, "screened hybrid": 1.32, "r²SCAN+rVV10": 0.86, "rev-vdW-DF2": 0.6, "r²SCAN+rVV10 with spin–orbit coupling": 0.85}}], "agreement_of_the_methods": "HSE06, r²SCAN+rVV10 and rev-vdW-DF2 agree on the sign of the formation energy from the elements, and span 0.21 eV, or 15% of the largest. HSE06, screened hybrid, r²SCAN+rVV10 and rev-vdW-DF2 agree on its charge at mid-gap, though a level lies close to there. From the vacuum, the 4 functionals' (+1/0) levels span 0.31 eV, or 14% of HSE06's gap. From the vacuum, the 4 functionals' (0/-1) levels span 0.13 eV, or 6% of HSE06's gap. From the vacuum, the 4 functionals' (+1/-1) levels span 0.13 eV, or 6% of HSE06's gap.", "states": [{"charge": 1, "method": "HSE06", "net_spin_μB": 0, "structure": "One H lies in the sheet's middle plane, in line with a site of Ga along the normal, with 2 Ga at 1.70 Å. Of the host's atoms, these have drawn apart: Ga–Ga from 2.45 to 3.39 Å.", "Bader_charges_e": ["H -0.45"], "one_electron_levels_in_the_gap_eV": {"HSE06": ["1.85: empty, 56% on Te, 37% on Ga, 7% on H"], "r²SCAN+rVV10 with spin–orbit coupling": ["1.37 (×2): empty"]}, "charge_correction_eV": 0.66, "nearest_atoms": ["H 0.00 0.00 0.00", "Ga -0.02 0.01 1.69", "Ga -0.02 0.01 -1.70", "Te 2.11 -1.23 -2.54", "Te 2.11 -1.22 2.53", "Te -0.02 2.47 2.52", "Te -0.02 2.47 -2.53", "Te -2.15 -1.22 -2.53", "Te -2.15 -1.22 2.53"]}, {"charge": 0, "method": "HSE06", "net_spin_μB": 1, "structure": "One H lies in the sheet's middle plane, in line with a site of Ga along the normal, with 2 Ga at 1.72 Å. Of the host's atoms, these have drawn apart: Ga–Ga from 2.45 to 3.45 Å.", "largest_moments_μB": ["Ga 0.15", "Ga 0.15", "Te 0.08", "Te 0.08", "Te 0.08", "Te 0.08", "Te 0.08"], "Bader_charges_e": ["H -0.38"], "one_electron_levels_in_the_gap_eV": {"HSE06": ["1.46: up, filled, 55% on Te, 35% on Ga, 9% on H", "1.95: down, empty, 57% on Te, 38% on Ga, 5% on H"], "r²SCAN+rVV10 with spin–orbit coupling": ["1.21: filled", "1.49: empty"]}, "nearest_atoms": ["H 0.00 0.00 0.00", "Ga -0.01 0.00 -1.72", "Ga -0.01 0.00 1.72", "Te 2.15 -1.25 -2.66", "Te 2.16 -1.25 2.66", "Te -0.01 2.50 -2.65", "Te -2.18 -1.25 -2.65", "Te -0.01 2.51 2.66", "Te -2.18 -1.25 2.65"], "next_states_found": [{"higher_by_eV": {"HSE06": 0.24}, "net_spin_μB": 1, "structure": "One H lies 0.13 Å from the sheet's middle plane, leaning from its nearest atom, with 1 Ga at 1.70 Å."}]}, {"charge": -1, "method": "HSE06", "net_spin_μB": 0, "structure": "One H lies 0.24 Å from the sheet's middle plane, leaning from its nearest atom, with 1 Ga at 1.65 Å. Of the host's atoms, these have drawn apart: Ga–Te from 2.67 to 3.60 Å.", "Bader_charges_e": ["H -0.46"], "one_electron_levels_in_the_gap_eV": {"HSE06": ["0.01: filled, 62% on Te, 38% on Ga", "0.30: filled, 68% on Te, 28% on Ga"], "r²SCAN+rVV10 with spin–orbit coupling": ["0.30 (×2): filled"]}, "charge_correction_eV": 0.66, "nearest_atoms": ["H 0.00 0.00 -0.25", "Ga 0.00 1.53 -0.87", "Ga -2.07 -1.15 -1.28", "Ga 2.07 -1.15 -1.28", "Ga -2.02 -1.10 1.17", "Ga 2.02 -1.10 1.17", "Ga 0.00 2.51 1.33", "Te 0.00 -2.34 -2.51", "Te -2.06 1.21 -2.50", "Te 2.06 1.21 -2.50", "Te 0.00 -2.31 2.43", "Te -2.06 1.21 2.53", "Te 2.06 1.21 2.53"], "next_states_found": [{"higher_by_eV": {"HSE06": 1.03}, "net_spin_μB": 0, "structure": "One H lies in the sheet's middle plane, in line with a site of Ga along the normal, with 2 Ga at 1.73 Å. Of the host's atoms, these have drawn apart: Ga–Ga from 2.45 to 3.47 Å."}]}], "lowest_neutral_shapes_of_the_search": [{"method": "r²SCAN+rVV10, roughly, in the small cell", "above_the_lowest_eV": 0.0, "net_spin_μB": 1, "structure": "One H lies in the sheet's middle plane, in line with a site of Ga along the normal, with 2 Ga at 1.71 Å. Of the host's atoms, these have drawn apart: Ga–Ga from 2.43 to 3.42 Å."}, {"method": "r²SCAN+rVV10, roughly, in the small cell", "above_the_lowest_eV": 0.21, "net_spin_μB": 1, "structure": "One H lies 0.21 Å from the sheet's middle plane, leaning from its nearest atom, with 1 Ga at 1.66 Å."}, {"method": "r²SCAN+rVV10, roughly, in the small cell", "above_the_lowest_eV": 0.23, "net_spin_μB": 1, "structure": "One H lies in the sheet's middle plane, bridging two atoms, with 2 Ga at 1.88 Å."}, {"method": "r²SCAN+rVV10, roughly, in the small cell", "above_the_lowest_eV": 0.34, "net_spin_μB": 1, "structure": "One H lies 1.46 Å from the sheet's middle plane, with 1 Ga at 1.65 Å and 1 Te at 2.00 Å. Of the host's atoms, these have drawn apart: Ga–Te from 2.66 to 3.54 Å."}], "run_times": ["r²SCAN+rVV10 single point in our DFT code (36 atoms): 15 s on 4 vCPUs (AMD EPYC).", "r²SCAN+rVV10 rough relaxations of the search, up to eight in turn, in our DFT code, 14 runs (37 atoms): 102 to 2,992 s each on 4 vCPUs (AMD EPYC 9755).", "relaxations with a learned potential, and not DFT (37 atoms): 3 s on one shared H100.", "r²SCAN+rVV10 single point in our DFT code, 4 runs (144 to 145 atoms): 92 to 245 s each on 16 vCPUs (AMD EPYC, AMD EPYC 9755).", "r²SCAN+rVV10 relaxation in our DFT code, in which at least one calculation stopped for want of memory, 7 runs (145 atoms): 228 to 630 s each on 16 vCPUs (AMD EPYC 9755, Intel Xeon 6975P-C).", "r²SCAN+rVV10 relaxation in our DFT code, 7 runs (145 atoms): 21 to 43 s each on one H100.", "r²SCAN+rVV10 relaxation in our DFT code, 4 runs (145 atoms): 296 to 779 s each on 16 vCPUs (AMD EPYC 9755).", "HSE06 single point in our DFT code (144 atoms): 22 s on one H200.", "HSE06 relaxation in our DFT code, 7 runs (145 atoms): 22 to 52 s each on one H100.", "HSE06 search for a lower electronic state in our DFT code, 3 runs (145 atoms): 72 to 94 s each on one H100.", "r²SCAN+rVV10 search for a lower electronic state in our DFT code, in which at least one calculation stopped for want of memory, 3 runs (145 atoms): 183 to 508 s each on 16 vCPUs (AMD EPYC 9755, Intel Xeon 6975P-C).", "r²SCAN+rVV10 search for a lower electronic state in our DFT code, 3 runs (145 atoms): 19 to 25 s each on one H100.", "screened hybrid single point in our DFT code (144 atoms): 80 s on one H200.", "screened hybrid single point with a search for a lower electronic state in our DFT code, 3 runs (145 atoms): 104 to 244 s each on one H100.", "rev-vdW-DF2 single point in our DFT code (144 atoms): 76 s on 16 vCPUs (AMD EPYC).", "rev-vdW-DF2 relaxation with a search for a lower electronic state in our DFT code, 3 runs (145 atoms): 306 to 1,066 s each on 16 vCPUs (AMD EPYC 9755).", "r²SCAN+rVV10 spin–orbit single point in our DFT code (144 atoms): 25 s on one H200.", "r²SCAN+rVV10 spin–orbit single point with a search for a lower electronic state in our DFT code, 3 runs (145 atoms): 23 to 83 s each on one H100.", "r²SCAN+rVV10 single point in our DFT code, in which at least one calculation stopped for want of memory (145 atoms): 267 s on 16 vCPUs (Intel Xeon 6975P-C).", "r²SCAN+rVV10 single point in our DFT code (145 atoms): 16 s on one H100."]}